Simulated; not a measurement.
{"series": "Al(CH3CH(CH2)CH3)3Br* + TiBr3* → Al(CH3CH(CH2)CH3)2Br* + Ti(CH3CH(CH2)CH3)Br3* (CH3CH(CH2)CH3 is isobutyl, C4H9), on the clean faces of conductors", "what_changes": "the face", "about": "These values are gathered from the members' own records, and the series may have further members that aren't given here. A pair of members is compared in the methods that have both. The methods disagree on it if two put it in opposite orders, each by more than any stated margin, and it's otherwise too close to tell if one is within that margin. Signs are counted likewise. A percentage is null where the mean size is within the margin. Agreement between methods doesn't show that they're right.", "quantities": [{"quantity": "the reaction's energy, in eV", "methods_and_checks": ["Plane-wave PAW DFT. rev-vdW-DF2 made the structures and vibrations, from starts that learned potentials proposed, and r²SCAN+rVV10, optB88-vdW and RPBE are single points on those structures. optB88-vdW is close kin to rev-vdW-DF2, so their agreement shows little, and RPBE has no dispersion, so it binds large fragments too weakly. A star marks what is adsorbed. Each fragment is alone in its cell on a clean face, where a film that grows is crowded and rough. Energies are electronic, with no zero-point energy unless they say so. Against 9 binding energies of H, O and small molecules on Ru, Rh and Ir, derived from measurements, the mean absolute error was 0.33 eV (29% of the mean size) in rev-vdW-DF2, 0.49 (43%) in r²SCAN+rVV10, 0.33 (29%) in optB88-vdW and 0.29 (25%) in RPBE. In rev-vdW-DF2, all of them were too strong. RPBE's error is mostly that of NH₃ and two alkanes, which it binds too weakly or not at all. In rev-vdW-DF2, 7 differences between them of over 0.2 eV (0.61 on average) were 25% off, and 100% had the right sign. So rev-vdW-DF2 missed our pass mark (0.2 eV and 25%, with differences under 50% off and 85% right in sign). Trends between faces are barely tested. No measured case had a halogen, a precursor or a large ligand, or was on Mo or a compound. In all 26 whole reactions that were checked against tabulated enthalpies (of metal halides, carbonyls and RuO₄), all four methods put the way from the gaseous precursor to the film too far uphill, by a mean 1.6 to 1.9 eV a molecule (47% to 57% of the mean size). Their spread doesn't show this error, and how it's shared among the steps is unknown."], "members": [{"member": "Al₃Ti(110)", "note": "TiBr3* has a moment in r²SCAN+rVV10 that differs from rev-vdW-DF2's by over 2 μB, so that energy may include the slab's own magnetism. TiBr3* had the program's warning on its electronic state: unconfirmed state.", "rev-vdW-DF2": -0.44, "r²SCAN+rVV10": -0.46, "optB88-vdW": -0.25, "RPBE": 0.02}, {"member": "γ-TiAl(110)", "note": "TiBr3* has a moment, but r²SCAN+rVV10 would make the whole slab a magnet. So that method ran without spin, and its energy includes rev-vdW-DF2's change with spin, of -0.00 eV. TiBr3* has a moment in RPBE that differs from rev-vdW-DF2's by over 2 μB, so that energy may include the slab's own magnetism.", "rev-vdW-DF2": -0.54, "r²SCAN+rVV10": -0.69, "optB88-vdW": -0.37, "RPBE": 0.03}], "agreement": {"margin": 0.05, "all methods but RPBE": {"on_each_member's_sign": {"agree": 2, "disagree": 0}, "on_each_pair's_order": {"agree": 1, "disagree": 0}}, "all methods": {"on_each_member's_sign": {"agree": 0, "disagree": 0, "too_close_to_tell": 2}, "on_each_pair's_order": {"agree": 0, "disagree": 0, "too_close_to_tell": 1}}, "r²SCAN+rVV10 against rev-vdW-DF2": {"on_each_member's_sign": {"agree": 2, "disagree": 0}, "on_each_pair's_order": {"agree": 1, "disagree": 0}, "mean_difference": -0.085, "mean_absolute_difference_as_percent_of_the_mean_size": 17.3, "mean_absolute_difference_in_changes_between_members_as_percent_of_their_mean_size": 130.0}, "optB88-vdW against rev-vdW-DF2": {"on_each_member's_sign": {"agree": 2, "disagree": 0}, "on_each_pair's_order": {"agree": 1, "disagree": 0}, "mean_difference": 0.18, "mean_absolute_difference_as_percent_of_the_mean_size": 36.7, "mean_absolute_difference_in_changes_between_members_as_percent_of_their_mean_size": 20.0}, "RPBE against rev-vdW-DF2": {"on_each_member's_sign": {"agree": 0, "disagree": 0, "too_close_to_tell": 2}, "on_each_pair's_order": {"agree": 0, "disagree": 0, "too_close_to_tell": 1}, "mean_difference": 0.515, "mean_absolute_difference_as_percent_of_the_mean_size": 105.1, "mean_absolute_difference_in_changes_between_members_as_percent_of_their_mean_size": 110.0}}}, {"quantity": "the barrier, as the rise from the reactants to the highest of them, the top and the products, in eV", "methods_and_checks": ["Plane-wave PAW DFT. rev-vdW-DF2 made the structures and vibrations, from starts that learned potentials proposed, and r²SCAN+rVV10, optB88-vdW and RPBE are single points on those structures. optB88-vdW is close kin to rev-vdW-DF2, so their agreement shows little, and RPBE has no dispersion, so it binds large fragments too weakly. A star marks what is adsorbed. Each fragment is alone in its cell on a clean face, where a film that grows is crowded and rough. Energies are electronic, with no zero-point energy unless they say so. Against 15 barriers of small molecules on Ru, Rh, Ir and NiAl, derived from measurements (three are those of functionals that match molecular beams, one of them RPBE), the mean absolute error was 0.41 eV (46% of the mean size) in rev-vdW-DF2, 0.50 (55%) in r²SCAN+rVV10, 0.35 (39%) in optB88-vdW and 0.16 (18%) in RPBE. On average rev-vdW-DF2 put the 7 from the gas 0.56 eV (77%) too low, the 5 splittings on the surface 0.29 eV (31%) too low and the 3 recombinations 0.28 eV (22%) too high. In rev-vdW-DF2, 29 differences between them of over 0.2 eV (0.87 on average) were 58% off, and 86% had the right sign. So rev-vdW-DF2 missed our pass mark (0.2 eV and 25%, with differences under 50% off and 85% right in sign). RPBE met it. Trends between faces are barely tested. No measured case had a halogen, a precursor or a large ligand, or was on Mo or a silicide. In all 26 whole reactions that were checked against tabulated enthalpies (of metal halides, carbonyls and RuO₄), all four methods put the way from the gaseous precursor to the film too far uphill, by a mean 1.6 to 1.9 eV a molecule (47% to 57% of the mean size). Their spread doesn't show this error, and how it's shared among the steps is unknown."], "members": [{"member": "Al₃Ti(110)", "note": "TiBr3* has a moment in r²SCAN+rVV10 that differs from rev-vdW-DF2's by over 2 μB, so that energy may include the slab's own magnetism. TiBr3* had the program's warning on its electronic state: unconfirmed state. The top has a moment in r²SCAN+rVV10 that differs from rev-vdW-DF2's by over 2 μB, so that energy may include the slab's own magnetism.", "rev-vdW-DF2": 0.61, "r²SCAN+rVV10": 0.7, "optB88-vdW": 0.6, "RPBE": 0.91}, {"member": "γ-TiAl(110)", "note": "TiBr3* has a moment, but r²SCAN+rVV10 would make the whole slab a magnet. So that method ran without spin, and its energy includes rev-vdW-DF2's change with spin, of -0.00 eV. TiBr3* has a moment in RPBE that differs from rev-vdW-DF2's by over 2 μB, so that energy may include the slab's own magnetism.", "rev-vdW-DF2": 0.72, "r²SCAN+rVV10": 0.77, "optB88-vdW": 0.71, "RPBE": 1.19}], "agreement": {"margin": 0.05, "all methods but RPBE": {"on_each_member's_sign": {"agree": 2, "disagree": 0}, "on_each_pair's_order": {"agree": 1, "disagree": 0}}, "all methods": {"on_each_member's_sign": {"agree": 2, "disagree": 0}, "on_each_pair's_order": {"agree": 1, "disagree": 0}}, "r²SCAN+rVV10 against rev-vdW-DF2": {"on_each_member's_sign": {"agree": 2, "disagree": 0}, "on_each_pair's_order": {"agree": 1, "disagree": 0}, "mean_difference": 0.07, "mean_absolute_difference_as_percent_of_the_mean_size": 10.5, "mean_absolute_difference_in_changes_between_members_as_percent_of_their_mean_size": 36.4}, "optB88-vdW against rev-vdW-DF2": {"on_each_member's_sign": {"agree": 2, "disagree": 0}, "on_each_pair's_order": {"agree": 1, "disagree": 0}, "mean_difference": -0.01, "mean_absolute_difference_as_percent_of_the_mean_size": 1.5, "mean_absolute_difference_in_changes_between_members_as_percent_of_their_mean_size": 0.0}, "RPBE against rev-vdW-DF2": {"on_each_member's_sign": {"agree": 2, "disagree": 0}, "on_each_pair's_order": {"agree": 1, "disagree": 0}, "mean_difference": 0.385, "mean_absolute_difference_as_percent_of_the_mean_size": 57.9, "mean_absolute_difference_in_changes_between_members_as_percent_of_their_mean_size": 154.5}}}]}